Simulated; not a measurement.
{"formula": "Na2PbUTe4", "space_group": "P2/m", "property": "refractive index and optical absorption", "method": {"name": "r²SCAN+rVV10 by independent particles, moved to HSE06's gap, without excitons, local fields, phonons or spin–orbit coupling", "program": "dft", "known_error": "We have no test on magnets, and in our tests on 54 other crystals with direct gaps over 1.2 eV, it missed the refractive index measured below the gap by 3% on average."}, "notes": ["Spin–orbit coupling, which is left out, splits a partly filled f shell, and may change the gap and this spectrum markedly.", "The onsets share the error of HSE06's gap. We have no test on such magnets, and in our tests on four magnetic dioxides of actinides HSE06 missed the measured gap by 0.3 eV on average.", "The remaining notes are on the crystal's structure and ground state.", "A partly filled 5f shell has several states in r²SCAN, and a calculation can end in one that is up to 0.1 eV per atom above the lowest, with another gap and another ranking of the magnetic orders.", "The ground state's moments on uranium are the spins alone, without the orbital moments that spin–orbit coupling brings. The real moments on uranium, and their order, may be quite different, or they may vanish.", "Without spin–orbit coupling, the gap in r²SCAN+rVV10 of a compound of Pb, Bi or Po can be far wider than the real one, as it is in PbTe and Bi₂Te₃.", "r²SCAN+rVV10 can choose the wrong magnetic order, or give one to a crystal that really has none."], "structure": {"cell": {"a": 7.761, "b": 4.522, "c": 7.886, "beta": 109.2}, "sites": [["Na", "1a", 0, 0, 0], ["Na", "1f", 0, 0.5, 0.5], ["Pb", "1e", 0.5, 0.5, 0], ["U", "1g", 0.5, 0, 0.5], ["Te", "2m", 0.2602, 0, 0.7352], ["Te", "2n", 0.262, 0.5, 0.2645]], "relaxed_in": "r²SCAN+rVV10", "starting_structure": "a calculated one from the Alexandria database"}, "values": {"refractive_index_at_long_wavelengths": 2.84, "electronic_permittivity": 8.05, "refractive_index_at_589_nm": 3.53, "refractive_index_at_589_nm_by_polarisation": {"at 30° from a": 2.89, "at 11° from c": 3.47, "along b": 4.13}, "birefringence_at_long_wavelengths": 0.287, "birefringence_at_589_nm": 1.244, "abbe_number": null, "onset_of_direct_absorption_at_1_per_μm_eV": 1.79, "onset_above_band_gap_eV": 0.46, "onset_of_direct_absorption_at_10_per_μm_eV": 2.12, "direct_absorption_at_589_nm_per_μm": 8.9, "efficiency_of_an_ideal_solar_cell_0.5_μm_thick_by_direct_absorption_percent": 20.3}, "ground_state": {"method": "r²SCAN+rVV10", "program": "dft", "energy_above_hull_meV_per_atom": 9, "magnetic_order": "antiferromagnetic"}, "notes_on_the_results": {"notes": ["Every transition is moved up by 0.70 eV, which makes the least direct gap 1.36 eV, as in HSE06. The band gap in HSE06 is 1.33 eV, and without phonons nothing is absorbed between the two.", "The transition across r²SCAN+rVV10's least direct gap is forbidden or nearly so: its Kane energy 2|p|²/m is under 0.01 eV. The first transition at that point whose mean Kane energy is 1 eV or more lies 1.54 eV higher.", "Direct absorption that is under 1 per μm, but can still matter in a thick piece, begins at the least direct gap of 1.36 eV.", "The polarisations' onsets lie close together: their spread, from where one reaches 1 per μm to where all do, is 0.07 eV.", "Up to 8 eV, the mean ε₂, smoothed by 0.1 eV, has peaks of 3.8 at 2.3 eV and 14 at 4.8 eV.", "Light of 589 nm lies above the direct gap, so the index there is the real part of a complex one, which we haven't tested and which can change fast with the wavelength. The mean index doesn't rise from 656 nm to 486, where it is 3.28 and 3.08, so it has no Abbe number.", "Sunlight (AM1.5G) offers 35.2 mA/cm² above the band gap of 1.33 eV, of which a film 500 nm thick on a mirror, with no reflection at its front, absorbs 21.6. With only the radiative loss of a perfect absorber with that gap, a film's efficiency would be 20.3%. That is as uncertain as the absorption near the edge.", "The shift exceeds the gap that it corrects, so the strength of the absorption near the edge is uncertain. Where that absorption is strong, the index is uncertain too, even at long wavelengths. In a magnet one shift for all transitions is crude, and those within an ion's own shell, which colour many such crystals, are missing. With Pb and uranium, spin–orbit coupling could lower the edge by anything from almost nothing to about 1.2 eV, and no value from this spectrum is corrected for that. If p, d or f levels of Pb, uranium and Te form a band edge, spin–orbit coupling mixes them, which can brighten a weak or forbidden transition, though not one that parity forbids. r²SCAN+rVV10 misplaces the f levels of uranium, so the transitions from or to them are unreliable."]}, "run_times": {"this_property": ["HSE06 single point with band energies (16 atoms, 18 k-points, bands at 8 k-points, spin-polarised): 27 min on 16 vCPUs (Intel Xeon).", "HSE06 single point with band energies (16 atoms, 18 k-points, bands at 8 k-points, spin-polarised): 57 min on 32 vCPUs (Intel Xeon).", "PBEsol+U single point, with its SCF unconverged (16 atoms, 6 k-points, spin-polarised): 67 s on 4 vCPUs (Intel Xeon).", "PBEsol+U single point, 2 runs (16 atoms, 6 k-points, spin-polarised): 28 s to 2.9 min each on 4 vCPUs (Intel Xeon).", "PBEsol+U search for the lowest filling of the orbitals (16 atoms, 6 k-points, spin-polarised, light settings): 9.6 min on 4 vCPUs (Intel Xeon).", "r²SCAN+rVV10 single point with independent-particle optics, 2 runs (16 atoms, 72 k-points, spin-polarised): 1.8 min (1 k-point for the optics, 51 empty bands) and 1.8 h (114 empty bands, k·p interpolation between the k-points) on 16 vCPUs.", "Together these used 68 vCPU-hours."]}}